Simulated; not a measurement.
{"film": "amorphous In–Ga–Zn oxide (In:Ga:Zn = 2:3:1)", "defect": "an oxygen vacancy", "method": "Plane-wave PAW DFT in VASP 6.6.1, with the potentials In_d, Ga_d_GW, Zn, O and H, at 450 eV, in a periodic amorphous cell of about 72 metal atoms, made self-consistent at the one k-point (¼, ¼, ¼). Each run begins with a rough one in PBEsol, which in a charged cell gives a BRMIX warning, as it starts from neutral atoms. Every run is a single point at a structure that r²SCAN relaxed in our DFT code, in a cell that a learned potential had quenched. A defect's structure is a minimum from a search about one site. It needn't be the lowest there, nor its charge the stable one. The cell has one defect for about 100 O, and a uniform background cancels any charge. Its O are matched to the perfect film's by the least movement, which also names any vacant site, and a distance from the defect is from the nearest of that site and its H. The O K edge is the absorption of X-rays by one O's 1s electron, in the dipole approximation, as the mean of three polarisations. The cell is made self-consistent, without spin, with a whole 1s electron or half of one taken from that O and from the cell, in the meta-GGA r²SCAN or LAK. With that density held, the empty levels are found at four special k-points. A line's energy is its level, plus the cost in total energy of the whole hole in the same functional, plus one constant for each method, which puts crystalline ZnO's highest peak at 537.6 eV, the median of seven published spectra, which span 1.1 eV. Lines are Gaussians, 1 eV wide at half height, and there are no vibrations or excitations of a second electron. Everything is for 528 to 548 eV. The edge is where the cross-section first reaches 0.25 Mb, the mean energy is weighted by it, and a peak is a maximum that stands out by 3% of the highest. An initial-state shift is the depth of r²SCAN's 1s level with no hole, less the mean in the perfect cell. For that, the levels of the half of the atoms that lie furthest from the defect are aligned with the perfect cell's. The O is the hydroxyl's, or at a vacancy the one within 4 Å whose level the vacancy changes most, up or down. It's compared with the O at the same site of the perfect film. A film's spectrum would be the mean over all its O. The initial-state shifts aren't corrected for the charged defect's periodic images or background. In, Ga and Zn count as bonded to O within 2.65, 2.35 and 2.5 Å, and to H within 2.45, 2.2 and 2.25, and H to O within 1.3.", "film's_making": "The film is modelled by 8 cubic, periodic and stoichiometric cells of 174 atoms, with no surface and no hydrogen of their own. A learned potential cooled each from a melt, at 10 K/ps from 1,900 to 700 K, at no pressure. r²SCAN relaxed the cells to zero pressure, though a cube keeps a shear stress of about 1 GPa, and aged them: it put a vacancy (neutral, and +2) or a proton at each O, or a hydride beside each metal atom, relaxed, undid that and relaxed again, and kept any form that was over 0.04 eV lower with no O–O or metal–metal bond. A wider search can still find lower ones. A sputtered or ALD film isn't made so, and its structure may differ.", "known_errors": "At three sites in r²SCAN with a whole hole, a 3×3×3 mesh in place of the four k-points changed the cross-section by 1% on average, and moved the edge and peaks by at most 0.1 eV, though a faint peak can come or go. No larger cell was tried, and no second code has repeated a spectrum.", "lab_check": "Six measured peaks of crystalline β-Ga₂O₃, In₂O₃ and Mg(OH)₂ were compared with our nearest ones. On the scale that we had fixed beforehand, from the highest peaks of ZnO and MgO, r²SCAN's with a whole hole were 1.0 eV off on average, or 30% of the peaks' spacing, which misses our bar of 15%. That matched different peaks of MgO, so after seeing the spectra we set the scale here on ZnO alone. On it the miss is 0.5 eV (15%) with a whole hole in either functional, which is no fresh test. Half a hole does as well on the oxides, but gives no separate first peak in the hydroxide. The heights weren't checked, and we found no measured spectrum of a film like these or of a defect.", "series": "O K edges: oxygen vacancies in amorphous In–Ga–Zn oxide (In:Ga:Zn = 2:3:1)", "cell": {"name": "cell 8, site 119", "atoms_with_no_defect": "In24 Ga36 Zn12 O102", "side_Å": 12.92, "film's_density_g/cm³": 5.81}, "charge": "+2", "metals_about_the_vacant_site_in_the_perfect_film": "InGaZn", "atoms_within_4_Å_of_the_defect_or_described_below,_by_their_numbers_in_this_cell,_xyz_in_Å": "the vacant site: 0.00 0.00 0.00; Zn 71: -1.61 -1.58 -0.52; O 149: -1.34 1.39 1.36; In 20: 1.10 1.37 -1.70; Ga 48: -0.53 0.13 2.55; O 166: 1.13 -0.69 2.29; O 108: -1.79 -1.30 1.57; O 120: -2.22 0.11 -1.69; O 111: -0.69 2.58 -1.32; In 3: -2.46 1.68 -0.35; O 131: 2.00 -2.11 -0.81; O 97: -0.72 -2.14 -2.16; In 19: 1.68 -2.44 1.28; O 145: 0.27 0.47 -3.33; O 132: -0.13 -3.32 0.61; O 72: 1.95 2.88 -0.55; O 119: 2.79 0.31 -2.29; Ga 45: 0.87 -2.99 -2.03; O 147: 0.02 1.80 3.37; Ga 31: -1.48 -0.03 -3.66; Ga 26: -1.30 -3.08 2.16", "about_this_form": ["A wider search in r²SCAN has since found a lower form at this site and charge.", "The film doesn't go back once this defect is undone, so its changes include a lasting rearrangement."], "O": "atom 120", "is": "the most changed O within 4 Å", "neighbours_(and_how_many_O_each_metal_has)": "In at 2.08 Å (5 O), Ga at 2.11 Å (5 O), In at 2.14 Å (5 O), Zn at 2.14 Å (4 O)", "from_the_defect_Å": 2.79, "in_the_perfect_film": "Ga at 1.98 Å (5 O), Zn at 2.04 Å (4 O), In at 2.09 Å (5 O), In at 2.21 Å (6 O)", "moved_from_there_Å": 0.21, "initial-state_shift_in_r²SCAN_eV": 0.38, "of_which_the_change_from_the_perfect_film_eV": 0.77, "absorption_in_the_perfect_film": {"cross-section_in_Mb_at_every_0.5_eV_from_528_eV": {"r²SCAN, whole hole": "0.00 0.00 0.00 0.00 0.01 0.05 0.11 0.21 0.35 0.48 0.59 0.63 0.71 0.81 0.71 0.59 0.52 0.47 0.47 0.49 0.66 0.97 1.15 1.08 0.95 0.90 0.84 0.69 0.57 0.50 0.44 0.40 0.38 0.38 0.33 0.29 0.33 0.34 0.31 0.30 0.30", "r²SCAN, half a hole": "0.00 0.00 0.00 0.01 0.03 0.09 0.17 0.28 0.38 0.51 0.59 0.63 0.72 0.78 0.75 0.67 0.56 0.50 0.45 0.50 0.70 0.94 1.12 1.17 1.19 1.20 1.09 0.93 0.81 0.69 0.60 0.56 0.54 0.46 0.39 0.40 0.42 0.39 0.36 0.34 0.35", "LAK, whole hole": "0.00 0.00 0.00 0.00 0.02 0.06 0.12 0.22 0.34 0.46 0.56 0.60 0.70 0.77 0.67 0.56 0.50 0.46 0.45 0.47 0.64 0.94 1.09 1.02 0.89 0.84 0.80 0.68 0.58 0.52 0.44 0.38 0.37 0.38 0.33 0.30 0.33 0.34 0.30 0.29 0.29"}, "peaks_in_eV_(and_Mb)": {"r²SCAN, whole hole": "534.5 (0.81), 539.1 (1.15), 546.3 (0.34)", "r²SCAN, half a hole": "534.5 (0.78), 540.3 (1.20)", "LAK, whole hole": "534.4 (0.78), 539.0 (1.10), 546.2 (0.34)"}, "edge_eV": {"r²SCAN, whole hole": 531.64, "r²SCAN, half a hole": 531.37, "LAK, whole hole": 531.61}, "mean_energy_eV": {"r²SCAN, whole hole": 538.96, "r²SCAN, half a hole": 539.25, "LAK, whole hole": 538.98}}, "absorption_with_the_defect": {"cross-section_in_Mb_at_every_0.5_eV_from_528_eV": {"r²SCAN, whole hole": "0.00 0.00 0.00 0.00 0.00 0.03 0.13 0.36 0.61 0.74 0.77 0.75 0.75 0.73 0.63 0.52 0.54 0.57 0.56 0.56 0.64 0.80 0.94 0.99 0.90 0.74 0.65 0.62 0.53 0.45 0.41 0.37 0.30 0.25 0.22 0.21 0.21 0.21 0.24 0.28 0.31", "r²SCAN, half a hole": "0.00 0.00 0.00 0.00 0.02 0.07 0.22 0.46 0.63 0.76 0.83 0.80 0.82 0.80 0.69 0.61 0.61 0.61 0.60 0.62 0.73 0.90 1.08 1.14 1.05 0.94 0.92 0.83 0.71 0.64 0.56 0.46 0.37 0.31 0.27 0.25 0.24 0.26 0.30 0.33 0.34", "LAK, whole hole": "0.00 0.00 0.00 0.00 0.01 0.05 0.19 0.43 0.59 0.70 0.71 0.69 0.72 0.71 0.61 0.51 0.54 0.56 0.54 0.54 0.62 0.77 0.89 0.92 0.85 0.71 0.63 0.61 0.52 0.45 0.41 0.37 0.30 0.24 0.21 0.21 0.21 0.22 0.26 0.29 0.31"}, "peaks_in_eV_(and_Mb)": {"r²SCAN, whole hole": "532.9 (0.78), 539.4 (0.99)", "r²SCAN, half a hole": "532.9 (0.83), 539.4 (1.15)", "LAK, whole hole": "532.8 (0.72), 534.2 (0.72), 539.4 (0.93)"}, "edge_eV": {"r²SCAN, whole hole": 531.3, "r²SCAN, half a hole": 531.06, "LAK, whole hole": 531.13}, "mean_energy_eV": {"r²SCAN, whole hole": 538.29, "r²SCAN, half a hole": 538.48, "LAK, whole hole": 538.28}}, "change_from_the_perfect_film_eV": {"edge": {"r²SCAN, whole hole": -0.34, "r²SCAN, half a hole": -0.31, "LAK, whole hole": -0.48}, "mean energy": {"r²SCAN, whole hole": -0.67, "r²SCAN, half a hole": -0.77, "LAK, whole hole": -0.69}}, "run_times": ["r²SCAN ground state, with core levels and field gradients, in VASP, 2 runs (173 to 174 atoms): 537 to 685 s each on 16 vCPUs (Intel Xeon).", "r²SCAN single point with a core hole, and its absorption at that density, in VASP, 2 runs (173 to 174 atoms): 2,080 to 2,485 s each on 16 vCPUs (AMD EPYC).", "r²SCAN single point with half a core hole, and its absorption at that density, in VASP, 2 runs (173 to 174 atoms): 2,546 to 3,236 s each on 16 vCPUs (AMD EPYC, Intel Xeon).", "LAK single point with a core hole, and its absorption at that density, in VASP, 2 runs (173 to 174 atoms): 2,371 to 2,549 s each on 16 vCPUs (AMD EPYC).", "LAK ground state, with core levels and field gradients, in VASP, 2 runs (173 to 174 atoms): 746 to 936 s each on 16 vCPUs (AMD EPYC)."]}